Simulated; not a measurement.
{"formula": "NaYbS2", "space_group": "R-3m", "property": "relaxed structure and ground state", "method": {"name": "B3LYP", "program": "dft", "in_general": "The crystal is relaxed with density functional theory in a plane-wave PAW code, using B3LYP, a hybrid functional that was fitted to molecules, with a fifth of exact exchange, with spin. DFT starts from a learned potential's guess (PET-MAD or PET-OMat) where that lies near the starting structure, and from the starting structure too where the guess goes far. A few collinear magnetic orders are tried wherever a moment survives, and the relaxation keeps the starting symmetry unless such an order lowers it. All this is at 0 K, for perfectly ordered crystals, without zero-point energy, spin–orbit coupling, a Hubbard U or long-range dispersion forces. Here r²SCAN relaxes each crystal first and searches its magnetic orders. B3LYP then relaxes it again on a coarser k-mesh, and its energy is corrected to the usual mesh by the change that r²SCAN shows between the two. In HSE06, where we tested it, that leaves an error of about 2 meV per atom in an insulator, and up to 20 in a metal. Where both functionals give a crystal no moments and a gap of over 0.15 eV, and r²SCAN shows that the coarser mesh displaces its structure, that is corrected in the same way."}, "notes": ["Yb's 4f electrons are in the valence. Functionals often place such levels poorly, and we haven't tested B3LYP on them."], "caution": "Some of these results are doubtful; see the notes after them.", "values": {"volume_Å3_per_atom": 22.81, "density_g_per_cm3": 4.73, "formation_energy_eV_per_atom": -1.857, "band_gap_eV": 1.84, "least_direct_gap_eV": 1.84, "magnetic_order": "antiferromagnetic", "net_spin_moment_μB_per_formula_unit": 0.0, "largest_atomic_spin_moment_μB": 0.94}, "structure": {"cell": {"a": 3.976, "c": 19.992}, "sites": [["Na", "3a", 0, 0, 0], ["Yb", "3b", 0, 0, 0.5], ["S", "6c", 0, 0, 0.2407]], "relaxed_in": "B3LYP", "starting_structure": "a measured one from the Crystallography Open Database", "before_relaxation": {"space_group": "R-3m", "cell": {"a": 3.901, "c": 19.736}, "sites": [["Na", "3a", 0, 0, 0], ["Yb", "3b", 0, 0, 0.5], ["S", "6c", 0, 0, 0.2428]]}}, "measured": ["Measured at 293 K: a = 3.901 Å and c = 19.736 Å (Schleid and Lissner, European Journal of Solid State and Inorganic Chemistry 30, 829, 1993; COD 4030532). The relaxed volume is 5.2% larger. In the measured cell, the relaxed fractional coordinates put every atom within 0.05 Å of its measured place."], "notes_on_the_results": {"notes": ["Relaxed NaYbS₂: space group R-3m, 4 atoms in the primitive cell, 22.81 Å³ per atom, 4.73 g/cm³", "Neighbours: Na has 6 S at 2.95 Å [NaS₆ octahedron, angles 85 to 95°]. Yb has 6 S at 2.73 Å [YbS₆ octahedron, angles 87 to 93°]. S has 3 Yb at 2.73 Å and 3 Na at 2.95 Å. The shortest Na–Na distance is 3.98 Å and Yb–Yb 3.98 Å.", "Formation energy: −1.857 eV per atom, from bcc Na (space group Im-3m), fcc Yb (space group Fm-3m) and orthorhombic S₈ (space group Fddd).", "Magnetism: antiferromagnetic, with no net moment. Spins are opposed in 2/3 of the Yb–Yb pairs at 3.98 Å. The spins form (110) layers 2.0 Å apart, two up and two down. The moments within atomic spheres, whose radii are about 0.4 of each atom's shortest bond and so grow with it, are Yb ±0.94 μB. r²SCAN searched the magnetic orders from 11 collinear starts, and its best with opposed spins was then relaxed in B3LYP, as were parallel spins. In B3LYP it lies 2.7 meV per Yb below them. r²SCAN ranked the orders without a gap, which changes the couplings, so an order that wasn't tried in B3LYP may lie lower. In r²SCAN itself, the best order with opposed spins lies 8.4 meV per Yb below parallel spins.", "B3LYP began from r²SCAN's result, and ran on a coarser k-mesh. r²SCAN makes this crystal a metal, unlike B3LYP, so it can't correct the energy for that mesh, which may leave it off by a few meV per atom.", "r²SCAN had relaxed the crystal to 21.99 Å³ per atom.", "Band gap (B3LYP): 1.84 eV, direct. That is in the zone of the magnetic cell, which is 4 times as large as the crystal's primitive cell and folds its bands. On this structure r²SCAN has no gap."]}, "run_times": {"this_calculation": ["r²SCAN single point, 14 runs: from 6 s (4 atoms, 392 k-points, light settings) to 1.9 min (8 atoms, 196 k-points, spin-polarised, light settings) on 4 vCPUs, summing to 8.2 min.", "r²SCAN single point, 7 runs (spin-polarised): from 22 s (16 atoms, 128 k-points, light settings) to 3.2 min (16 atoms, 784 k-points) on 16 vCPUs, summing to 7.4 min.", "r²SCAN relaxation, 5 runs (spin-polarised): from 48 s (4 atoms, 500 k-points, 7 steps) to 6.7 min (16 atoms, 784 k-points, 4 steps) on 16 vCPUs (AMD EPYC), summing to 13 min.", "B3LYP single point (16 atoms, 64 k-points, spin-polarised): 11 min on 32 vCPUs (AMD EPYC).", "B3LYP single point, 2 runs (spin-polarised): 2.8 min (4 atoms, 256 k-points) and 15 min (16 atoms, 40 k-points) on 16 vCPUs (Intel Xeon).", "B3LYP relaxation (16 atoms, 64 k-points, spin-polarised, 6 steps): 29 min on 32 vCPUs (AMD EPYC).", "B3LYP relaxation (4 atoms, 256 k-points, spin-polarised, 5 steps): 5.0 min on 16 vCPUs (AMD EPYC).", "r²SCAN single point with band energies (16 atoms, 240 k-points, bands at 199 k-points, spin-polarised): 1.9 min on 16 vCPUs (Intel Xeon).", "B3LYP single point with band energies (16 atoms, 40 k-points, bands at 2 k-points, spin-polarised): 21 min on 16 vCPUs (AMD EPYC).", "Together these used 40 vCPU-hours."]}}